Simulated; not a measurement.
{"formula": "C20H18CdN2O10", "space_group": "P-1", "property": "band gap under pressure", "method": {"name": "r²SCAN+rVV10, from cells of slightly less and more volume with the shape and atoms relaxed, at 0 K", "program": "dft", "known_error": "In our tests of r²SCAN on nine mostly stiff crystals without moments, the gap's dE/d ln V was on average 1.0 eV from the measured one and its dE/dP 7 meV per GPa, though a soft crystal's error per GPa can be many times that."}, "notes": ["Its molecules, chains or layers are only weakly bound to one another, so the modulus, and any slope per GPa, is rough.", "The remaining notes are on the crystal's structure and ground state.", "The gap in r²SCAN+rVV10 is typically 20 to 30% too narrow, by our tests."], "structure": {"cell": {"a": 7.815, "b": 8.058, "c": 8.281, "alpha": 84.93, "beta": 71.61, "gamma": 86.08}, "sites": [["N", "2i", 0.4489, 0.7743, 0.6341], ["H", "2i", 0.0658, 0.5992, 0.6165], ["H", "2i", 0.0991, 0.6517, 0.3964], ["H", "2i", 0.2042, 0.3175, 0.703], ["H", "2i", 0.2995, 0.1711, -0.0298], ["H", "2i", 0.3007, 1.0117, 0.0946], ["H", "2i", 0.3419, 0.5198, 0.1814], ["H", "2i", 0.3299, 0.8495, 0.6653], ["H", "2i", 0.3933, 0.6851, 0.8855], ["H", "2i", 0.4909, 0.1402, 0.6194], ["Cd", "1a", 0, 0, 0], ["C", "2i", 0.0426, 0.6076, 0.0325], ["C", "2i", 0.0533, 0.9709, 0.5983], ["C", "2i", 0.0846, 0.5481, 0.4935], ["C", "2i", 0.1283, 0.4435, 0.9842], ["C", "2i", 0.129, 0.9856, 0.4113], ["C", "2i", 0.2506, 0.4352, 0.4485], ["C", "2i", 0.2909, 0.324, 0.5723], ["C", "2i", 0.3662, 0.4355, 0.2815], ["C", "2i", 0.4447, 0.2225, 0.5291], ["C", "2i", 0.4857, 0.6743, 0.758], ["O", "2i", 0.0954, 0.7365, 0.0738], ["O", "2i", 0.1211, 0.9341, 0.717], ["O", "2i", 0.2872, 0.0486, 0.9818], ["O", "2i", 0.2821, 0.3779, 0.9632], ["O", "2i", 0.2827, 0.9681, 0.308]], "relaxed_in": "r²SCAN+rVV10", "starting_structure": "a measured one from the Crystallography Open Database"}, "values": {"gap_slope_with_pressure_meV_per_GPa": 119, "gap_slope_with_log_volume_eV": -2.02, "least_direct_gap_slope_with_log_volume_eV": -2.02, "hydrostatic_bulk_modulus_GPa": 17.0}, "ground_state": {"method": "r²SCAN+rVV10", "program": "dft", "energy_above_hull_meV_per_atom": 238, "band_gap_eV": 1.9, "magnetic_order": "none"}, "notes_on_the_results": {"notes": ["With 2% less and more volume (steps of 0.02 in ln V), and the shape and atoms relaxed, the pressure changes by +0.36 and −0.32 GPa, which is a bulk modulus of 17.0 GPa. Each 1% of volume changes a by 0.45%, b by 0.35% and c by 0.25%, and the angles too.", "The r²SCAN+rVV10 gap changes by +40 meV when squeezed and by −41 meV when stretched, so dE/d ln V is −2.02 eV and dE/dP is 119.0 meV per GPa.", "The least direct gap changes by +39 meV when squeezed and by −41 meV when stretched, so its dE/d ln V is −2.02 eV and its dE/dP is 119.0 meV per GPa."]}, "run_times": {"this_property": ["r²SCAN+rVV10 relaxation in a fixed cell, 11 runs (51 atoms, 80 k-points): from 35 s (4 steps) to 88 s (11 steps) on 16 vCPUs, summing to 11 min.", "r²SCAN+rVV10 single point with band energies, 3 runs (51 atoms, 3×3×3 k-mesh, bands at 55 k-points): 14 to 18 s each on 16 vCPUs (AMD EPYC), summing to 47 s.", "Together these used 3.3 vCPU-hours."]}}